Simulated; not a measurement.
{"formula": "GaSe0.375S0.625", "space_group": "P6_3/mmc", "property": "random alloy", "of": {"alloy": "GaSe1-xSx", "x": 0.625}, "method": {"name": "r²SCAN+rVV10 on a special quasirandom cell of 96 atoms, at 0 K and without the entropy of mixing; the gap is HSE06's without spin–orbit coupling, self-consistent on one k-point, plus what a dense mesh adds in the end members, and with degenerate band edges averaged", "program": "The DFT code, and icet 4.0 for the arrangement", "known_error": "In our tests on 150 semiconductors to which it gave 1 to 4 eV, HSE06 missed the measured gap by 0.3 eV on average, and was up to about 1 eV too narrow in ionic ones; in 15 alloys, mostly of tetrahedral semiconductors, its bowing was 0.2 eV off on average."}, "notes": ["The distances are means over each shared site's 3 nearest atoms.", "The formation energy is relative to α-Ga, trigonal Se and orthorhombic S₈."], "values": {"band_gap_eV": 2.19, "band_gap_with_spin_orbit_eV": 2.18, "gap_type": "indirect", "valence_top_at": "Γ", "conduction_bottom_at": "M", "least_direct_gap_eV": 2.41, "gaps_to_the_conduction_edge_at_other_points_eV": {"K": 2.37}, "bowing_at_this_x_eV": 0.0, "end_members_gaps_in_this_structure_eV": {"GaSe": 1.88, "GaS": 2.33}, "mixing_energy_meV_per_atom": 4.5, "interaction_parameter_eV_per_shared_site": 0.039, "formation_energy_eV_per_atom": -0.733, "density_g_per_cm3": 4.35, "volume_Å3_per_atom": 22.77, "volume_above_vegards_law_percent": 0.4, "mean_nearest_neighbour_distances_Å": {"Ga–Se": 2.44, "Ga–S": 2.34}}, "structure": {"cell": {"a": 3.643, "c": 15.844}, "sites": [["Ga", "4f", "1/3", "2/3", 0.1732], [{"Se": 0.375, "S": 0.625}, "4f", "1/3", "2/3", 0.6035]], "relaxed_in": "r²SCAN+rVV10", "starting_structure": "one between the relaxed GaSe and GaS, both begun in the structure of GaSe, which is a measured one from the Crystallography Open Database"}, "ground_state": {"method": "r²SCAN+rVV10", "program": "dft", "energy_above_hull_meV_per_atom": 5}, "notes_on_the_results": {"notes": ["The bowing is of the gap from Γ to M, which is 1.96 eV in GaSe and 2.33 in GaS.", "The structure is the supercell's average, in GaSe's symmetry, and the atoms lie up to 0.13 Å from its sites. A learned potential took the relaxation's first steps, and DFT finished it."]}, "run_times": {"this_property": ["r²SCAN+rVV10 single point (8 atoms, 72 k-points, spin-polarised): 16 s on 4 vCPUs (Intel Xeon Platinum 8259CL).", "r²SCAN+rVV10 relaxation, 2 runs (8 atoms): 11 s (72 k-points, 7 steps) and 13 s (300 k-points, 5 steps) on 4 vCPUs.", "r²SCAN+rVV10 single point with band energies, 2 runs (8 atoms, 72 k-points): 7 s (bands at 8 k-points) and 14 s (bands at 56 k-points) on 4 vCPUs (Intel Xeon).", "The learned potential PET-MAD, first guess at the structure, which DFT may not use (8 atoms): 9 s on 4 vCPUs (AMD EPYC).", "r²SCAN+rVV10 single point, 3 runs (8 atoms): from 9 s (98 k-points, spin-polarised) to 15 s (96 k-points) on 4 vCPUs (AMD EPYC), summing to 34 s.", "r²SCAN+rVV10 relaxation (8 atoms, 98 k-points, 7 steps): 11 s on 4 vCPUs (AMD EPYC).", "r²SCAN+rVV10 relaxation, 2 runs: 6 s (8 atoms, 363 k-points, 5 steps) and 3.1 min (96 atoms, 2×2×2 k-mesh, 8 steps) on 16 vCPUs (AMD EPYC).", "r²SCAN+rVV10 single point with band energies, 4 runs (8 atoms): from 4 s (98 k-points, bands at 8 k-points) to 9 s (98 k-points, bands at 53 k-points) on 4 vCPUs (AMD EPYC), summing to 25 s.", "r²SCAN+rVV10 single point with band energies (96 atoms, 1 k-point, bands at 4 k-points): 35 s on 16 vCPUs (AMD EPYC).", "The learned potential PET-MAD, relaxations of the shaken end members, with the choice of their supercell (96 atoms): 52 s on 4 vCPUs (AMD EPYC).", "HSE06 single point with band energies, 4 runs (8 atoms, bands at 3 k-points): from 17 s to 31 s (both of those: 98 k-points) on 16 vCPUs (AMD EPYC), summing to 90 s.", "icet and the learned potential PET-MAD, search for a special quasirandom structure, and its relaxation to start DFT from (96 atoms): 58 s on 4 vCPUs (AMD EPYC).", "r²SCAN+rVV10+SOC single point with band energies, 2 runs (8 atoms, 12 k-points, bands at 3 k-points): 5 to 8 s each on 4 vCPUs (AMD EPYC).", "HSE06 single point with unfolded bands (96 atoms, 1 k-point, bands at 3 k-points): 22 min on 32 vCPUs (AMD EPYC).", "Together these used 13 vCPU-hours.", "Its runs, timed or not, include those on its pure end members."]}}